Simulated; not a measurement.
{"formula": "PbTaSe2", "space_group": "P-6m2", "property": "the elastic constants, and the bulk, shear and Young's moduli, in HSE06", "method": {"name": "small strains in HSE06, starting from the crystal as relaxed in HSE06", "program": "dft", "run_in": "HSE06", "in_general": "The crystal is relaxed in HSE06, with D3 dispersion if its ground state is in HSE06+D3 or has layers, chains or molecules, and strained slightly along each independent direction, in its magnetic order. Each cell's atoms are relaxed on a coarse k-mesh, and r²SCAN's change of stress on a fine one corrects for that, except in magnetic, correlated or nearly gapless insulators. The moduli are Hill's means at 0 K. The DFT code relaxes the crystal and each strained cell's atoms, and gives the stresses. Our own scripts combine them and fit the constants.", "caveats": ["Those differ slightly, which adds to the error of any difference between the runs, and can by itself fail a check."]}, "caution": "Some of these results are doubtful; see the notes after them.", "structure": {"cell": {"a": 3.45, "c": 9.409}, "sites": [["Pb", "1a", 0, 0, 0], ["Ta", "1d", "1/3", "2/3", 0.5], ["Se", "2g", 0, 0, 0.3248]], "relaxed_in": "HSE06", "starting_structure": "a measured one from the Crystallography Open Database"}, "values": {"bulk_modulus_in_HSE06_in_GPa": 67, "shear_modulus_in_HSE06_in_GPa": 25, "Young's_modulus_in_HSE06_in_GPa": 67}, "notes_on_the_results": {"notes": ["The DFT code strained the relaxed crystal in HSE06. Its largest moment is 0.09 μB. Its stresses are corrected for a coarse k-mesh by runs of r²SCAN. r²SCAN has next to no gap there, so a second coarse mesh checks that correction.", "Elastic constants in GPa (atoms relaxed under strains of about 2%, x along a and y in the plane of a and b): C₁₁ = 141, C₁₂ = 41.0, C₁₃ = 20.8, C₃₃ = 154, C₄₄ = 6.7.", "A polycrystal, by Hill's mean: bulk modulus 66.7 GPa, shear modulus 25.2 GPa, Young's modulus 67.0 GPa, Poisson's ratio 0.33. The crystal is so anisotropic that the mean is only a rough guide, since Reuss's and Voigt's bounds put the shear modulus between 14.1 and 36.2 GPa.", "With 400 k-points on the coarse mesh in place of 324, the bulk and shear moduli are 66.3 and 25.2 GPa, and single strains' stiffnesses move by up to 2%.", "Held at HSE06's lattice and not its own, and with its atoms relaxed, r²SCAN gives a bulk modulus of 68.5 GPa and a shear modulus of 23.8 GPa."], "on_the_method": {"caveats": ["The DFT code strained the relaxed crystal in HSE06. Its largest moment is 0.09 μB. Its stresses are corrected for a coarse k-mesh by runs of r²SCAN.", "With 400 k-points on the coarse mesh in place of 324, the bulk and shear moduli are 66.3 and 25.2 GPa, and single strains' stiffnesses move by up to 2%."]}}, "run_times": {"this_calculation": ["r²SCAN relaxation in a fixed cell for the elastic constants, 10 runs (4 atoms, 3,528 k-points, spin-polarised): from 59 s to 19 min (both of those: 4 steps) on 16 vCPUs, summing to 46 min.", "HSE06 relaxation in a fixed cell for the elastic constants, 10 runs (4 atoms, 324 k-points, spin-polarised, 3 steps): 2.9 to 13 min each on 16 vCPUs, summing to 66 min.", "r²SCAN single point for the elastic constants, 9 runs (4 atoms): from 10 s to 24 s (both of those: 400 k-points) on 4 vCPUs (AMD EPYC), summing to 2.4 min.", "r²SCAN single point for the elastic constants, 3 runs (4 atoms, 3,528 k-points): 31 s each on 4 vCPUs (AMD EPYC), summing to 93 s.", "r²SCAN single point for the elastic constants, 2 runs (4 atoms, 3,528 k-points): 19 to 24 s each on 16 vCPUs (AMD EPYC).", "HSE06 single point for the elastic constants, 4 runs (4 atoms, 400 k-points): 64 s to 5.0 min each on 16 vCPUs (Intel Xeon), summing to 9.8 min.", "Together these used 33 vCPU-hours."]}}